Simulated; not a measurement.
{"formula": "Ag2BiO3", "space_group": "Pnn2", "property": "point defect", "of": {"defect": "F on O's site", "site": ["O", "4c", 0.1085, 0.7139, 0.5075]}, "method": {"name": "r²SCAN supercell at one k-point, searched from several starting structures in PBEsol, corrected for its size, and set against HSE06's band edges", "program": "VASP 6.6.1, with our DFT code for the band edges and the permittivity, and pydefect 0.10.1 for the correction"}, "notes": ["Only the nearest neighbours are listed, so longer bonds may be left out.", "The remaining notes are on the crystal's structure and ground state.", "r²SCAN puts Cu's and Ag's filled d levels too high, so such a compound's gap is typically 0.8 to 1.5 eV too narrow, and can close."], "caution": "Some of these results are doubtful; see the notes after them.", "structure": {"cell": {"a": 6.041, "b": 6.302, "c": 9.595}, "sites": [["Ag", "4c", 0.0278, 0.2532, 0], ["Ag", "4c", 0.2467, 0.0011, 0.2569], ["Bi", "2a", 0, 0, 0.6459], ["Bi", "2b", 0, 0.5, 0.3554], ["O", "4c", 0.1085, 0.7139, 0.5075], ["O", "4c", 0.1738, 0.6844, 0.1968], ["O", "4c", 0.1969, 0.8214, 0.8186]], "relaxed_in": "r²SCAN", "starting_structure": "a measured one from the Crystallography Open Database"}, "values": {"host_band_gap_eV": 1.58, "stable_charges": [1, -1], "further_charges_may_be_stable": true, "transition_levels": [{"charges": "+1/-1", "above_valence_band_eV": 0.75, "below_conduction_band_eV": 0.83}], "formation_energy_with_fermi_level_at_valence_band_top_eV": {"+1": -0.1, "-1": 1.4}, "formation_energy_with_fermi_level_in_mid_gap_eV": 0.61, "growth_for_these_energies": {"chemical_potentials_from_elements_at_0_K_eV": {"F": -2.7, "O": -0.21}, "in_equilibrium_with": ["solid Bi₄O₇ from the Materials Project", "solid Ag₂₅Bi₃O₁₈ from the Materials Project", "solid BiOF from the Materials Project"]}}, "ground_state": {"method": "r²SCAN", "program": "our DFT code", "energy_above_hull_meV_per_atom": 0, "magnetic_order": "none"}, "notes_on_the_results": {"notes": ["Charges from +1 to −1 were calculated, in a supercell of 96 atoms whose images lie 12.1 Å apart. There, at one mean-value k-point, away from Γ, VASP relaxed 13 defect structures with PBEsol, and then, with r²SCAN, the best at each charge that the defect held. A relaxation stops, often at its first step in the second functional, once it is predicted to gain under 4 meV more in the first or 8 meV in the second, and that gain is counted. One that runs out of steps may have up to 50 meV left. The size correction (after Kumagai and Oba) uses a static permittivity of 20 to 23 by axis. Of three sites it is on the one that is lowest at a charge of +1, by 0.25 and 0.34 eV in PBEsol. Its other charges were started only there, and on another site its levels may differ.", "Aligned by the mean electrostatic potential, HSE06's valence-band top lies 0.46 eV below r²SCAN's, and its conduction-band bottom 0.18 eV above r²SCAN's, whose gap is 0.94 eV with the supercell's settings. These values leave out spin–orbit coupling, which narrows the ground state's gap by 0.04 eV. Unless it is said below, a deep level stays put while those edges move, so its depth changes by that edge's shift.", "The level (+1/−1) is where those two charges cross, but the charge 0 may be stable between them, since not every starting structure settled in the search for a distortion that traps its hole. The charge of +1 may not be stable at all, since the state at a charge of 0 may lie lower.", "At a charge of +1, it has 2 Bi at 2.21 to 2.55 Å and 1 Ag at 2.40 Å, where O had 2 Bi at 2.09 to 2.33 Å and 1 Ag at 2.21 Å. At a charge of −1, it has 2 Ag at 2.30 to 2.54 Å and 2 Bi at 2.47 Å, where O had 2 Bi at 2.09 to 2.33 Å and 1 Ag at 2.21 Å, and lies 0.6 Å off the site.", "By these energies the crystal can't form from O₂ at 1000 K and 1 bar (−1.10 eV for O), so the growth that needs the least of that gas is taken, whether or not it is the best.", "Not every starting structure settled in the search for a distortion that traps a hole at a charge of −1, so a lower state at a charge of 0 may have been missed.", "These further numbers aren't settled. A state at a charge of 0 isn't counted, since a carrier might trap itself more deeply. If it is counted, then by r²SCAN's own states, at +1, 0 and −1, the metastable (0/−1) lies 0.73 eV above the valence-band top.", "With the Fermi level less than 0.10 eV above the valence-band top, or less than 0.18 eV below the conduction-band bottom, its energy is below zero, so it would form until it had pushed the Fermi level back."], "on_the_method": {"known_error": "Twenty donors' levels were 0.15 eV from measured ones on average, but the seven deeper than 0.1 eV were 0.4 off and the worst 1.4; formation energies were 0.5 eV off for Schottky and Frenkel pairs, nearly all in halides, and a like calculation of neutral oxygen vacancies was 0.8 eV off."}}, "run_times": {"this_property": ["Our DFT code, r²SCAN single point (24 atoms, 24 k-points): 17 s on 4 vCPUs (AMD EPYC).", "Our DFT code, HSE06 single point with band energies (24 atoms, 54 k-points, bands at 4 k-points): 5.7 min on 16 vCPUs (AMD EPYC).", "Our DFT code, r²SCAN single point with band energies (24 atoms, 75 k-points, bands at 4 k-points): 41 s on 4 vCPUs (AMD EPYC).", "Our DFT code, r²SCAN DFPT Γ-point phonons, permittivity and Born charges with their ground state (24 atoms, 72 k-points, further k-points of its own for the field's response): 3.7 min on 16 vCPUs (AMD EPYC).", "pydefect, finite-size charge corrections, 12 runs: 2 to 3 s each on 4 vCPUs (AMD EPYC), summing to 30 s.", "Its runs, timed or not, include those on the perfect crystal, and any on an element, but not those behind its hull of competing phases."]}}